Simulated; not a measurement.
{"formula": "Nb7W", "space_group": "I4/mmm", "property": "relaxed structure and formation energy", "method": {"name": "r²SCAN", "program": "dft", "known_error": "On alloys and other crystals with few anions or none in our tests, it missed measured formation enthalpies by 0.05 eV per atom and volumes by 1.5% on average. Its competing phases and elements may have used one too. Put on one zero, their energies agreed within 0.13 meV per atom in nine of ten, but about one magnetic run in fifty ended in another state."}, "notes": ["A learned potential took the relaxation's first steps, and DFT finished it. No distortion of lower symmetry was looked for, except any that an order of spins or orbitals brings, so the crystal may be unstable against one.", "The values with spin–orbit coupling rest on a further run, with no atom moved. All the others leave it out.", "The hull is built from a list of measured and predicted phases of these elements, in the same method. Most of those were relaxed by a learned potential and then loosely by DFT, which in a few left the potential's cell as it was.", "In our tests the cohesive energies of 22 transition metals missed by 0.4 eV per atom on average, and a compound carries its elements' errors in proportion.", "The states at the Fermi level are averaged over about 0.1 eV.", "A label such as Nb1 counts that element's sites, in the structure's order.", "The formation energy is relative to bcc Nb and bcc W.", "Our list of phases has no other structure of this formula, so none was compared."], "values": {"formation_energy_eV_per_atom": -0.008, "energy_above_hull_meV_per_atom": 7, "cohesive_energy_eV_per_atom": 6.63, "band_gap_eV": 0.0, "states_at_fermi_level_per_eV_per_atom": 1.21, "unenhanced_sommerfeld_coefficient_mJ_per_K2_per_mol_of_atoms": 2.84, "density_g_per_cm3": 9.78, "volume_Å3_per_atom": 17.7, "magnetic_order": "none", "formation_energy_with_spin_orbit_eV_per_atom": -0.004, "band_gap_with_spin_orbit_eV": 0.0, "states_at_fermi_level_with_spin_orbit_per_eV_per_atom": 1.22, "dimensions_of_bonding": 3, "is_polar": false, "nearest_neighbours_Å": {"Nb–Nb": 2.83, "Nb–W": 2.83}, "neighbours": {"Nb1": "10 Nb (8 at 2.83 and 2 at 3.30 Å) and 4 W at 3.28 Å", "Nb2": "13 Nb (8 at 2.85 to 2.87 and 5 at 3.28 to 3.30 Å) and 1 W at 3.27 Å", "Nb3": "12 Nb (6 at 2.83 to 2.87 and 6 at 3.22 to 3.35 Å) and 2 W at 2.83 Å", "W": "14 Nb (8 at 2.83, 2 at 3.27 and 4 at 3.28 Å)"}, "lowest_mixture_of_other_formulas": [{"formula": "Nb", "share_of_atoms": 0.75}, {"formula": "NbW", "space_group": "Fd-3m", "share_of_atoms": 0.25, "formation_energy_eV_per_atom": -0.058, "structure_is_from": "OQMD"}], "energy_above_that_mixture_meV_per_atom": 7}, "structure": {"cell": {"a": 4.641, "c": 13.149}, "sites": [["Nb", "2a", 0, 0, 0], ["Nb", "4e", 0, 0, 0.2511], ["Nb", "8g", 0, 0.5, 0.1226], ["W", "2b", 0, 0, 0.5]], "relaxed_in": "r²SCAN", "before_relaxation": {"source": "a calculated one from the Alexandria database", "space_group": "I4/mmm", "cell": {"a": 4.654, "c": 13.201}, "sites": [["Nb", "2a", 0, 0, 0], ["Nb", "4e", 0, 0, 0.2507], ["Nb", "8g", 0, 0.5, 0.1229], ["W", "2b", 0, 0, 0.5]]}}, "notes_on_the_results": {"notes": ["The relaxed crystal is itself among the listed phases, one from Alexandria.", "No lower state came from starting with parallel or opposed spins."]}, "run_times": {"relaxation_and_ground_state": ["The learned potential PET-MAD, first guess at the structure, which DFT may not use (8 atoms): 10 s on 4 vCPUs (Intel Xeon).", "r²SCAN single point, 21 runs: from 8 s (8 atoms, 75 k-points, spin-polarised) to 22 s (8 atoms, 243 k-points, spin-polarised, light settings) on 4 vCPUs (AMD EPYC), summing to 4.4 min.", "r²SCAN relaxation (8 atoms, 256 k-points, 5 steps): 14 s on 4 vCPUs (AMD EPYC).", "r²SCAN single point with band energies (8 atoms, 288 k-points, bands at 153 k-points): 16 s on 4 vCPUs (AMD EPYC).", "r²SCAN single point with density of states (8 atoms, 147 k-points, 1,176-point k-mesh for the density of states): 13 s on 4 vCPUs (AMD EPYC).", "r²SCAN+SOC single point with density of states (8 atoms, 147 k-points, 1,176-point k-mesh for the density of states): 15 s on 16 vCPUs (AMD EPYC).", "Together these used 25 vCPU-minutes."]}}